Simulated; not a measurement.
{"formula": "NaSbCl2F4", "space_group": "P4_2/m", "property": "lattice thermal conductivity", "of": {"temperature_K": 600}, "method": {"name": "the phonons' Boltzmann equation with three-phonon, four-phonon and isotope scattering, and wave-like tunnelling between branches, on forces from r²SCAN", "program": "The DFT code, phono3py 4.13 and FourPhonon 1.3, with our own scripts for the force constants", "known_error": "In our tests near 300 K, some in PBEsol, crystals that were too anharmonic for this method or had imaginary modes came out at 0.3 to 4 times the measured value."}, "notes": ["The crystal is taken as perfectly ordered, and any mixing of its elements on one kind of site, as in a solid solution, would usually lower the conductivity, and greatly if their masses differ widely.", "Wavevectors q are in the reciprocal axes of the conventional cell.", "The values leave out spin–orbit coupling.", "The remaining notes are on the crystal's structure and ground state.", "The gap of a halide in r²SCAN is typically 25 to 35% too narrow, by our tests."], "caution": "Some of these results are doubtful; see the notes after them.", "values": {"conductivity_W_per_m_K": null}, "structure": {"cell": {"a": 5.763, "c": 9.646}, "sites": [["Na", "2e", 0, 0, 0.25], ["Sb", "2c", 0, 0.5, 0], ["Cl", "4j", 0.3011, 0.2312, 0], ["F", "8k", 0.149, 0.6813, 0.1412]], "relaxed_in": "r²SCAN", "starting_structure": "a calculated one, made by putting other elements into a structure from the Materials Project or the Crystallography Open Database and relaxing it with the learned potential PET-OMat"}, "ground_state": {"method": "r²SCAN", "program": "dft", "energy_above_hull_meV_per_atom": 14, "magnetic_order": "none"}, "notes_on_the_results": {"notes": ["The conductivity isn't settled, since at 600 K the calculated widths of its phonons are on average 41.9% of their frequencies, counting none as over 100%, and we trust this perturbation theory only up to 8%. Without four-phonon scattering, whose calculated rates are unsure once they are so high, the mean width would be 9.8%. The fitted force constants give no imaginary phonon.", "The solution itself came to 0.77 W/(m K), as a mean over directions. That and the figures below may be far off, and count as no values. In our tests, crystals that were too anharmonic mostly came out at 0.4 to 0.9 times their measured conductivities, but CuI at 4 times. The force constants were fitted to the forces in 86 randomly displaced supercells, with Born charges found by perturbation theory with r²SCAN.", "By direction, the solution came to 0.73 W/(m K) in the plane of a and b, and 0.84 along c.", "The heat capacity is 1.98 MJ/(m³ K). In displacements as large as classical thermal motion's, the cubic forces are 27% of the harmonic ones. The strongest bonds set that figure, which says little of a loosely held atom. Over all the modes, most of which carry little heat, the phonons' widths are on average 41.9% of their frequencies, and would be 9.8% without four-phonon scattering. Four-phonon collisions make 60% of the scattering of those that carry the heat.", "Half of the heat is carried by phonons below 27 cm⁻¹, and nine tenths below 296, in a spectrum that reaches 630 and whose widest gap runs from 407 to 537. Half is carried by free paths of over 0.44 nm, in modes that hold 2.2% of the heat capacity. Half is carried by phonons that are faster than 1.2 km/s, and half by those that live longer than 0.34 ps. These medians follow whichever modes still carry the heat, so more scattering can raise them.", "By frequency, in steps of 50 cm⁻¹ from zero, the shares of the heat are 71, 3, 2, 4, 5, 6, 3 and 2%, with 4% above 400. By branch, counted from the lowest at each wavevector, the first 6 carry 15, 19, 17, 8, 9 and 2%, and the other 42 together 29%.", "These are the 8 modes with the largest shares of the heat on this mesh of 405 wavevectors, each with its number of equivalent wavevectors, its frequency, speed and lifetime, and their joint share: branch 3 at q = (1/9, 0, 0), ×4, 16 cm⁻¹, 2.0 km/s, 1.2 ps, 2.7%; branch 2 at q = (1/9, 0, 1/5), ×8, 14 cm⁻¹, 1.4 km/s, 1.4 ps, 2.6%; branch 5 at q = (0, 0, 1/5), ×2, 16 cm⁻¹, 2.3 km/s, 1.4 ps, 2.2%; branch 2 at q = (1/9, 0, 0), ×4, 7 cm⁻¹, 1.1 km/s, 3.2 ps, 2.1%; branch 3 at q = (1/9, 0, 2/5), ×8, 17 cm⁻¹, 1.7 km/s, 0.98 ps, 2.1%; branch 3 at q = (1/9, 1/9, 2/5), ×8, 20 cm⁻¹, 1.6 km/s, 0.88 ps, 1.6%; branch 2 at q = (2/9, 0, 1/5), ×8, 17 cm⁻¹, 1.6 km/s, 0.73 ps, 1.3%; branch 1 at q = (1/9, 0, 0), ×4, 4 cm⁻¹, 0.77 km/s, 3.9 ps, 1.3%. The modes nearest Γ also stand for the longer waves that the mesh misses, so their shares, and those of the lowest frequencies, depend on the mesh. The four-phonon rates are sampled at random, so the lifetime and share of a mode that is scattered mostly that way can be far off.", "It would be 17% higher without four-phonon scattering, the same with one isotope of each element, and the same by relaxation times, which treat every collision as resisting the flow. Tunnelling between modes gives 95% of it, or 0.72 W/(m K), which is left out of the shares of the heat above. In grains of 100 nm, whose walls scatter every phonon, it is 0.77 W/(m K), or 100% as much. That includes 0.72 W/(m K) of tunnelling, which was calculated again with the walls' scattering added to the modes' widths. Of the heat in those grains, tunnelling aside, half is carried below 27 cm⁻¹ and nine tenths below 296, and the lowest three branches carry 52%. With tunnelling, the conductivity within such a grain is 0.73 W/(m K) along a, 0.73 along b and 0.84 along c. Tunnelling isn't calculated again for the mean values without four-phonon scattering and with one isotope of each element, but is held at 0.72 W/(m K).", "By the fitted force constants, the lowest optical mode at Γ is 15 cm⁻¹, moving the atoms mostly perpendicular to c, with 45% of its kinetic energy on Sb, 25% on Cl and 24% on F; and the lowest mode of the waves that double the cell, at Z, is 9 cm⁻¹, moving the atoms mostly perpendicular to c, with 39% of its kinetic energy on Sb, 24% on F, 23% on Cl and 14% on Na. Under 40 cm⁻¹ the fit can be off by tens of cm⁻¹, and can hide a weak instability. A mode can be low because its atoms are heavy, so these shares needn't show which atom is held most loosely.", "At 600 K its phonons are strongly damped. Heat then also shifts their frequencies, which is left out, and can change the value by a third or more.", "In its harmonic spectrum, by frozen waves, a mode at Γ or on the zone's boundary is too soft, beside the calculation's noise, to be sure of its frequency or that it's real."]}, "run_times": {"this_property": ["Drawing of randomly displaced supercells: 1 s on 4 vCPUs (AMD EPYC).", "r²SCAN single point, 8 runs (48 atoms, 4 k-points): 7 to 13 s each on 4 vCPUs (AMD EPYC), summing to 72 s.", "r²SCAN single point, 82 runs: from 4 s (48 atoms, 6 k-points) to 52 s (80 atoms, 6 k-points) on 16 vCPUs, summing to 17 min.", "r²SCAN DFPT permittivity and Born charges with their ground state (16 atoms, 36 k-points, further k-points of its own for the field's response): 31 s on 16 vCPUs (Intel Xeon).", "phono3py and FourPhonon, phonon Boltzmann transport with three-phonon scattering and randomly sampled four-phonon processes, after a fit of force constants to given forces (16 atoms, 405 three-phonon q-points): 3.0 min on 16 vCPUs (AMD EPYC).", "Together these used 5.7 vCPU-hours."]}}